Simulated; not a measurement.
{"formula": "SrAgInF6", "space_group": "P4_2nm", "property": "spin–orbit splittings at the band edges", "method": {"name": "r²SCAN with spin–orbit coupling", "program": "dft", "known_error": "In our tests on 11 semiconductors with no atom heavier than tellurium, r²SCAN's split-off energies were typically 5% under the measured ones (in Carrier and Wei, arXiv:cond-mat/0403409), while its gaps are usually too narrow, and its spin splittings have had only one test against measurement (Sakano et al., arXiv:1205.3005)."}, "notes": ["The bands, and so the gap, were made self-consistent with spin–orbit coupling, with no atom moved.", "The remaining notes are on the crystal's structure and ground state.", "r²SCAN puts Cu's and Ag's filled d levels too high, so such a compound's gap is typically 1 to 2 eV too narrow, and can close."], "structure": {"cell": {"a": 5.316, "c": 10.843}, "sites": [["Ag", "2a", 0, 0, 0], ["Sr", "2a", 0, 0, 0.3296], ["In", "2a", 0, 0, 0.6644], ["F", "4c", 0.1816, 0.1816, 0.518], ["F", "4c", 0.1846, 0.1846, 0.8078], ["F", "4c", 0.2235, 0.2235, 0.1696]], "relaxed_in": "r²SCAN", "starting_structure": "a calculated one from the Alexandria database"}, "values": {"r²SCAN_gap_without_the_coupling_eV": 2.62, "r²SCAN_gap_with_the_coupling_eV": 2.55, "valence_top_at": "X", "conduction_bottom_at": "Γ", "valence_spin_splitting_meV": 0, "valence_spin_splitting_coefficient_α_eV_Å": "under 0.05", "conduction_spin_splitting_meV": 0, "conduction_spin_splitting_coefficient_α_eV_Å": "under 0.05"}, "ground_state": {"method": "r²SCAN", "program": "dft", "energy_above_hull_meV_per_atom": 66, "magnetic_order": "none"}, "notes_on_the_results": {"notes": ["Without the coupling, neither edge is a threefold level that lies clear of the other bands, so no split-off energy is given.", "Spins at the valence edge: the band's two branches lie within 1 meV of each other. Near X they have no splitting that is linear in k, or one with a coefficient under 0.05 eV Å. The fit gives about 0.008, which is too small to be resolved here.", "Spins at the conduction edge: the band's two branches lie within 1 meV of each other. Near Γ they have no splitting that is linear in k, or one with a coefficient under 0.05 eV Å."]}, "run_times": {"this_property": ["r²SCAN+SOC single point with band energies (18 atoms, 36 k-points, with a search for the band edges over many further k-points): 66 s on 16 vCPUs (AMD EPYC)."]}}